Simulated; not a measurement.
{"formula": "BaRu3Sn6", "space_group": "Cmcm", "property": "Mössbauer parameters", "of": {"nucleus": "99Ru"}, "method": {"name": "r²SCAN", "program": "dft", "known_error": "In our tests its isomer shifts missed 11 measured ones by 0.06 mm/s on average, of a range of 1.9."}, "notes": ["The parameters are for atoms at rest. Velocities are for the γ ray of 89.4 keV. The coupling is eQVzz, for the excited level's tabulated quadrupole moment Q of +231 mb (Stone, IAEA, INDC(NDS)-0833, 2021). A site's number counts its element's sites in the structure's order.", "The isomer shift is against Ru metal, from the density at the nucleus by a straight line that is fitted to the measured shifts of 11 sites. Four of those are complex ions, which we calculated in salts of our own choice. We haven't compared this nucleus's calculated couplings with measured ones.", "Spin–orbit coupling is left out, which can move the gradients at and beside Sn. In our tests it moved some heavy elements' by next to nothing, and Bi's in Bi₂Se₃ by over half."], "values": {"sites": {"Ru1": {"isomer_shift_mm_per_s": -0.52, "quadrupole_coupling_mm_per_s": 0.13, "Vzz_1e21_V_per_m2": 1.72, "asymmetry": 0.38, "Vzz_axis": "along a"}, "Ru2": {"isomer_shift_mm_per_s": -0.63, "quadrupole_coupling_mm_per_s": -0.34, "Vzz_1e21_V_per_m2": -4.4, "asymmetry": 0.16, "Vzz_axis": "towards a neighbouring Sn"}}, "mean_isomer_shift_mm_per_s": -0.59}, "structure": {"cell": {"a": 8.141, "b": 26.32, "c": 4.468}, "sites": [["Ba", "4c", 0, 0.0898, 0.25], ["Ru", "4c", 0, 0.5376, 0.25], ["Ru", "8g", 0.1887, 0.7162, 0.25], ["Sn", "4c", 0, 0.2514, 0.25], ["Sn", "4c", 0, 0.6352, 0.25], ["Sn", "8g", 0.1904, 0.8231, 0.25], ["Sn", "8g", 0.191, 0.4527, 0.25]], "relaxed_in": "r²SCAN", "starting_structure": "a calculated one from the Materials Project"}, "ground_state": {"method": "r²SCAN", "program": "dft", "energy_above_hull_meV_per_atom": 0, "magnetic_order": "none"}, "notes_on_the_results": {"notes": ["By Löwdin's projections, Ru1's d orbitals hold 7.60 electrons, and dxy + dx²−y² − (dxz + dyz)/2 − dz² is −0.25, with z along the axis of Vzz; Ru2's d orbitals hold 7.62 electrons, and dxy + dx²−y² − (dxz + dyz)/2 − dz² is −0.05, with z along the axis of Vzz. These counts move charge from anions to cations, so they compare only between sites with like neighbours, and to about 0.03 electron. A positive imbalance makes Vzz more positive, but uneven p orbitals, which aren't counted, often outweigh it."]}, "run_times": {"this_property": ["r²SCAN single point with electric field gradients, 2 runs (20 atoms): 21 s (180 k-points) and 22 s (378 k-points) on 16 vCPUs (AMD EPYC).", "r²SCAN single point (20 atoms, 180 k-points): 28 s on 16 vCPUs (AMD EPYC).", "Together these used 19 vCPU-minutes."]}}